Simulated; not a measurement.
{"formula": "NiAl", "space_group": "Pm-3m", "property": "the elastic constants, and the bulk, shear and Young's moduli", "method": {"name": "small strains, starting from the crystal as relaxed in r²SCAN+D4", "program": "our DFT code", "run_in": "r²SCAN+D4", "as_run": ["Our DFT code strained the relaxed crystal, in r²SCAN+D4."], "in_general": "The cell is strained slightly along each independent direction, its atoms are relaxed, and the elastic constants are read from the stresses, in the ground state's own method and magnetic order. The moduli are Hill's means for a dense polycrystal at 0 K. They say how a perfect crystal gives at first, and nothing of when it yields or breaks. Our DFT code, VASP or ABINIT gives the forces and stresses, and our own scripts fit the constants to them. Outside our DFT code they also relax the atoms, and they correct VASP's stress for its cutoff."}, "notes": ["Our DFT code strained the relaxed crystal, in r²SCAN+D4."], "caution": "Some of these results are doubtful; see the notes after them.", "values": {"bulk_modulus_in_GPa": 182, "shear_modulus_in_GPa": 88, "Young's_modulus_in_GPa": 227}, "structure": {"cell": {"a": 2.854}, "sites": [["Ni", "1a", 0, 0, 0], ["Al", "1b", 0.5, 0.5, 0.5]], "relaxed_in": "r²SCAN+D4", "starting_structure": "a measured one from the Crystallography Open Database"}, "notes_on_the_results": {"notes": ["Elastic constants in GPa (atoms relaxed under strains of about 2%): C₁₁ = 240, C₁₂ = 153, C₄₄ = 140.", "A polycrystal, by Hill's mean: bulk modulus 182 GPa, shear modulus 87.7 GPa, Young's modulus 227 GPa, Poisson's ratio 0.29. The crystal is so anisotropic that the mean is only a rough guide, since Reuss's and Voigt's bounds put the shear modulus between 74.1 and 101 GPa.", "A scan of these strained cells with the program dftd4 found no sharp step in D4."]}, "run_times": {"this_calculation": ["Our DFT code, r²SCAN+D4 relaxation in a fixed cell for the elastic constants, 2 runs (2 atoms, 29×29×29 k-mesh, 1 step): 9 to 10 s each on 16 vCPUs (AMD EPYC).", "Our DFT code, r²SCAN+D4 relaxation in a fixed cell for the elastic constants (2 atoms, 29×29×29 k-mesh, 1 step): 18 s on 4 vCPUs (Intel Xeon).", "dftd4, D4 dispersion coefficients under strain (2 atoms): 2 s on 4 vCPUs (AMD EPYC).", "Together these used 6.4 vCPU-minutes."]}}